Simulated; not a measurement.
{"formula": "Na2CuPdF8", "space_group": "Cmmm", "property": "magnetic ground state among collinear orders", "method": {"name": "r²SCAN", "program": "dft", "known_error": "On insulators without a U in our tests, it told rightly whether a magnet has a net moment or is an antiferromagnet in 124 of 135, missed measured ordered moments by 0.4 μB on average, and gave an order to 9 of 22 that really have none. Its competing phases and elements may have used any of our builds. Put on one zero, their energies agreed within 0.13 meV per atom in nine of ten, but about one magnetic run in fifty ended in another state."}, "notes": ["The moments are spins alone, and a site's is that within a sphere whose radius is about 0.4 of its atom's shortest bond.", "A label such as F1 counts that element's sites, in the structure's order."], "caution": "Some of these results are doubtful; see the notes after them.", "structure": {"cell": {"a": 6.716, "b": 7.142, "c": 6.563}, "sites": [["Na", "4k", 0, 0, 0.2414], ["Cu", "2b", 0.5, 0, 0], ["Pd", "2c", 0.5, 0, 0.5], ["F", "4g", 0.2294, 0, 0], ["F", "4h", 0.216, 0, 0.5], ["F", "8n", 0, 0.3246, 0.2766]], "relaxed_in": "r²SCAN", "starting_structure": "a calculated one from the Alexandria database"}, "values": {"magnetic_order": "antiferromagnetic", "kind_of_order_is_decided_in_this_method": true, "net_moment_μB_per_formula_unit": 0.0, "site_moments_μB": {"Cu": [0.75, -0.75], "F1": [0.06, -0.06]}, "list_of_orders": [{"order": "the ground state's order (spins opposed in half of the Cu–Cu pairs at 4.90 Å and none at 6.56 Å)", "energy_meV_per_magnetic_atom": -0.7}, {"order": "spins opposed in half of the Cu–Cu pairs at 4.90 Å and all at 6.56 Å", "energy_meV_per_magnetic_atom": -0.5}, {"order": "spins opposed in all of the Cu–Cu pairs at 4.90 Å and none at 6.56 Å", "energy_meV_per_magnetic_atom": -0.1}, {"order": "parallel spins", "energy_meV_per_magnetic_atom": 0}]}, "ground_state": {"method": "r²SCAN", "program": "dft", "energy_above_hull_meV_per_atom": 35}, "notes_on_the_results": {"notes": ["By their coarse meshes of k-points, the list's energies can be several meV off.", "The lowest orders that were compared lie within 1 meV per magnetic atom of each other, so in this method the crystal would order only below about 10 K, if at all, unless other pairs of spins couple more strongly.", "Spins are opposed in half of the Cu–Cu pairs at 4.90 Å and in none at 6.56 Å. The spins form alternating (110) layers, 4.9 Å apart.", "This is the lowest state found from seven collinear starts. The list's distances and energies, per Cu, are from rougher runs with fewer k-points, on the structure relaxed from parallel spins. With the full k-points, and relaxed only where that promised a gain, this state lies 0.7 meV per Cu below parallel spins. Relaxing this order promised next to no gain, so its structure is the one to which the parallel start relaxed. The list leaves out further states, from +0.1 up.", "Without a U, the gap in r²SCAN of a compound with moments on an open d shell can be several times too narrow."]}}